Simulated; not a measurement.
{"formula": "CaVO3", "space_group": "P-1", "property": "relaxed structure and formation energy", "method": {"name": "r²SCAN+U (U = 1 eV on V)", "program": "dft", "known_error": "On oxides and halides with a U in our tests, it missed measured formation enthalpies by 0.03 eV per atom and volumes by 1% on average. Its competing phases and elements may have used one too. Put on one zero, their energies agreed within 0.13 meV per atom in nine of ten, but about one magnetic run in fifty ended in another state."}, "notes": ["A learned potential took the relaxation's first steps, and DFT finished it. No distortion of lower symmetry was looked for, except any that an order of spins or orbitals brings, so the crystal may be unstable against one.", "The hull is built from a list of measured and predicted phases of these elements, in the same method. Most of those were relaxed by a learned potential and then loosely by DFT, which in a few left the potential's cell as it was.", "The energies of the metals with a U, and of O₂, F₂ and Cl₂, each have a shift that is fitted to measured formation enthalpies.", "A label such as O1 counts that element's sites, in the structure's order.", "The formation energy is relative to fcc Ca, V's fitted energy and O₂'s fitted energy.", "In our tests on six oxides and oxyhalides of Ti or V with one d electron, the gap in r²SCAN with a U was 0.1 to 0.7 eV too narrow in three, but about 0.8 too wide in the three whose measured gaps are only 0.1 to 0.2 eV.", "r²SCAN+U can choose the wrong magnetic order, or give one to a crystal that really has none.", "A U can give moments to a compound with one d electron that really has none, as it does the metal SrVO₃, and VO₂, whose ions really pair."], "caution": "Some of these results are doubtful; see the notes after them.", "structure": {"cell": {"a": 5.181, "b": 5.254, "c": 5.745, "alpha": 62.97, "beta": 65.97, "gamma": 61.8}, "sites": [["Ca", "2i", 0.1436, 0.1322, 0.0939], ["V", "2i", 0.3544, 0.3322, 0.4599], ["O", "2i", 0.0826, 0.4678, 0.2763], ["O", "2i", 0.3088, 0.9367, 0.7155], ["O", "2i", 0.4925, 0.6859, 0.274]], "relaxed_in": "r²SCAN+U (U = 1 eV on V)", "before_relaxation": {"source": "a calculated one from the Alexandria database", "space_group": "P-1", "cell": {"a": 5.243, "b": 5.338, "c": 5.84, "alpha": 63.12, "beta": 65.45, "gamma": 61.33}, "sites": [["Ca", "2i", 0.1412, 0.1345, 0.0939], ["V", "2i", 0.3503, 0.3321, 0.4668], ["O", "2i", 0.077, 0.4653, 0.2782], ["O", "2i", 0.307, 0.9378, 0.7178], ["O", "2i", 0.4848, 0.6905, 0.2767]]}}, "values": {"formation_energy_eV_per_atom": -2.881, "energy_above_hull_meV_per_atom": 65, "band_gap_eV": 1.31, "gap_is_direct": false, "least_direct_gap_eV": 1.37, "density_g_per_cm3": 3.88, "volume_Å3_per_atom": 11.9, "magnetic_order": "ferromagnetic", "kind_of_order_is_decided_in_this_method": false, "net_moment_μB_per_formula_unit": 1.0, "dimensions_of_bonding": 3, "is_polar": false, "nearest_neighbours_Å": {"V–O": 1.78, "Ca–O": 2.27}, "neighbours": {"Ca": "6 O at 2.27 to 2.49 Å [CaO₆ octahedron, angles 67 to 107°; 2 more O at 3.25 to 3.29 Å]", "V": "6 O at 1.78 to 2.22 Å [VO₆ octahedron, uneven bonds, angles 76 to 103°]", "O1": "2 V at 1.78 and 2.22 Å and 2 Ca at 2.28 and 2.44 Å", "O2": "2 V at 1.89 and 1.98 Å (100° apart) and 2 Ca at 2.28 and 2.49 Å", "O3": "2 V at 1.94 and 1.98 Å (103° apart) and 2 Ca at 2.27 and 2.36 Å"}, "shortest_distances_of_other_pairs_Å": {"V–V": 2.97, "Ca–V": 3.15, "Ca–Ca": 3.15}, "lowest_mixture_of_other_formulas": [{"formula": "Ca10V6O25", "space_group": "P-6", "share_of_atoms": 0.586, "formation_energy_eV_per_atom": -3.032, "structure_is_from": "the Materials Project"}, {"formula": "CaV2O4", "space_group": "P2_1/c", "share_of_atoms": 0.3, "formation_energy_eV_per_atom": -2.81, "structure_is_from": "the Materials Project"}, {"formula": "CaV2O5", "space_group": "Pmmn", "share_of_atoms": 0.114, "formation_energy_eV_per_atom": -2.814, "structure_is_from": "the Materials Project"}], "energy_above_that_mixture_meV_per_atom": 59}, "measured": ["Measured on CaVO3 (perovskite type, Pnma): density 4.291 g/cm³ (X-ray cell volume)."], "notes_on_the_results": {"notes": ["Through its 6 O, Ca shares a face with 1 V, edges with 3 Ca, and corners with 9 V. Through its 6 O, V shares a face with 1 Ca, edges with 3 V, and corners with 9 Ca.", "The crystal lies 65 meV per atom above another structure of this formula, one from the Materials Project in space group P2_1/c. That structure has a formation energy of −2.946 eV per atom and 10.8 Å³ per atom, and is listed with 20 atoms in its primitive cell. On its own mesh of k-points, that structure's gap is 0.6 eV in r²SCAN+U (a full calculation may find another magnetic order, and a gap that differs by about 1 eV).", "The magnetic order is undecided, since the lowest states are too close to rank with confidence.", "The gap depends on the order: in r²SCAN+U and on the same k-points, another state, with opposed spins and no net moment, has a gap that is 0.12 eV wider.", "Occupations of the d shells' natural orbitals, out of 1 for each spin, with U = 1 eV on V: V, majority 0.98, 0.37, 0.28, 0.26, 0.23 and minority 0.31, 0.27, 0.20, 0.18, 0.11.", "The electrons with a U may settle in several states, and this is the lowest that a search found in this cell.", "The band gap is indirect, from a point near k = (0.55, 0.37, 0.2) to a point near k = (0.37, 0.38, −0.1). Both edges of the gap belong to the majority spin. The least direct gap within one spin lies at a point near k = (0.4, 0.34, −0.01). Here k is in the reciprocal axes of the conventional cell."]}, "run_times": {"relaxation_and_ground_state": ["The learned potential PET-OMat, first guess at the structure, which DFT may not use (10 atoms): 8 s on 4 vCPUs (Intel Xeon).", "r²SCAN+U single point, 12 runs (10 atoms): from 8 s (48 k-points, spin-polarised, light settings) to 19 s (100 k-points, spin-polarised) on 4 vCPUs (AMD EPYC), summing to 2.5 min.", "r²SCAN+U single point, 17 runs (spin-polarised): from 6 s (20 atoms, 40 k-points, light settings) to 30 s (20 atoms, 196 k-points) on 16 vCPUs (AMD EPYC), summing to 3.3 min.", "r²SCAN+U search for the lowest filling of the orbitals, 2 runs (10 atoms, 3×3×3 k-mesh, spin-polarised, light settings): 9 to 19 s each on 4 vCPUs (AMD EPYC).", "r²SCAN+U relaxation (10 atoms, 100 k-points, spin-polarised, 9 steps): 21 s on 16 vCPUs (AMD EPYC).", "r²SCAN+U single point with band energies, 3 runs (10 atoms, 392 k-points, spin-polarised): from 14 s (bands at 30 k-points) to 24 s (bands at 262 k-points) on 16 vCPUs (AMD EPYC), summing to 59 s.", "Together these used 87 vCPU-minutes."]}}